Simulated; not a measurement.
{"formula": "KCu2P", "space_group": "I4_1/amd", "property": "relaxed structure and formation energy", "method": {"name": "r²SCAN", "program": "dft", "known_error": "On compounds other than oxides and halides in our tests, it missed measured formation enthalpies by 0.06 eV per atom and volumes by 1.6% on average. Its competing phases and elements may have used any of our builds. Put on one zero, their energies agreed within 0.13 meV per atom in nine of ten, but about one magnetic run in fifty ended in another state."}, "notes": ["A learned potential took the relaxation's first steps, and DFT finished it. No distortion of lower symmetry was looked for, except any that an order of spins or orbitals brings, so the crystal may be unstable against one.", "The hull is built from a list of measured and predicted phases of these elements, in the same method. Most of those were relaxed by a learned potential and then loosely by DFT, which in a few left the potential's cell as it was.", "In our tests the cohesive energies of 22 transition metals missed by 0.4 eV per atom on average, and a compound carries its elements' errors in proportion.", "The formation energy is relative to bcc K, fcc Cu and black P (measured enthalpies usually start from red P or else from white P, which lies higher)."], "structure": {"origin_choice": 2, "cell": {"a": 5.174, "c": 14.113}, "sites": [["K", "4a", 0, 0.75, 0.125], ["Cu", "8d", 0, 0, 0.5], ["P", "4b", 0, 0.25, 0.375]], "relaxed_in": "r²SCAN", "before_relaxation": {"source": "a calculated one from the Alexandria database", "space_group": "I4_1/amd", "origin_choice": 2, "cell": {"a": 5.279, "c": 14.135}, "sites": [["K", "4a", 0, 0.75, 0.125], ["Cu", "8d", 0, 0, 0.5], ["P", "4b", 0, 0.25, 0.375]]}}, "values": {"formation_energy_eV_per_atom": -0.237, "energy_above_hull_meV_per_atom": 86, "cohesive_energy_eV_per_atom": 3.24, "band_gap_eV": 0.81, "gap_is_direct": true, "least_direct_gap_eV": 0.81, "density_g_per_cm3": 3.47, "volume_Å3_per_atom": 23.61, "magnetic_order": "none", "dimensions_of_bonding": 3, "is_polar": false, "nearest_neighbours_Å": {"Cu–P": 2.19, "K–Cu": 3.39}, "neighbours": {"K": "8 Cu at 3.39 Å, 4 P at 3.66 Å and 4 K at 4.37 Å [4 more P at 4.37 Å]", "Cu": "2 P at 2.19 Å (180° apart), 2 Cu at 2.59 Å and 4 K at 3.39 Å", "P": "4 Cu at 2.19 Å and 4 K at 3.66 Å"}, "lowest_mixture_of_other_formulas": [{"formula": "K3Cu3P2", "space_group": "R-3m", "share_of_atoms": 0.5, "formation_energy_eV_per_atom": -0.417, "structure_is_from": "the Materials Project"}, {"formula": "KCu4P2", "space_group": "R-3m", "share_of_atoms": 0.438, "formation_energy_eV_per_atom": -0.262, "structure_is_by_analogy": true}, {"formula": "Cu", "share_of_atoms": 0.062}], "energy_above_that_mixture_meV_per_atom": 86}, "notes_on_the_results": {"notes": ["Another structure of this formula, one from our own calculations in space group Cmcm, lies 82 meV per atom below the crystal. That structure has a formation energy of −0.319 eV per atom and 21.3 Å³ per atom, and is listed with 8 atoms in its primitive cell. On its own mesh of k-points, that structure's gap is zero in r²SCAN.", "No moments survive from a start with parallel spins.", "The band gap is direct, at Γ.", "At its size, the gap in r²SCAN is typically 20 to 40% too narrow, by our tests, and can be under half the real one."]}, "run_times": {"relaxation_and_ground_state": ["The learned potential PET-MAD, first guess at the structure, which DFT may not use (8 atoms): 11 s on 4 vCPUs (Intel Xeon).", "r²SCAN single point, 3 runs (8 atoms): from 10 s (75 k-points, spin-polarised) to 11 s (256 k-points) on 4 vCPUs (Intel Xeon), summing to 31 s.", "r²SCAN relaxation (8 atoms, 100 k-points, 5 steps): 15 s on 4 vCPUs (Intel Xeon).", "r²SCAN single point with band energies, 4 runs (8 atoms, 147 k-points): from 6 s (bands at 5 k-points) to 16 s (bands at 65 k-points) on 4 vCPUs (Intel Xeon), summing to 36 s.", "Together these used 6.2 vCPU-minutes."]}}